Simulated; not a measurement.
{"formula": "Cu2CrS4", "space_group": "I-42m", "property": "piezoelectric response", "method": {"name": "r²SCAN+rVV10, from the Berry phases and stresses of strained cells, the Born charges and the vibrations at Γ, at 0 K, with the response to a field in r²SCAN", "program": "dft", "known_error": "In our tests of r²SCAN on three crystals like wurtzite, d₃₃ was 2 to 20% from the measured one, and a soft crystal's coefficients, or those whose electrons' and atoms' parts largely cancel, can be much further off."}, "notes": ["The coefficients are the independent ones of one domain, in Voigt's notation, with x along a and y in the plane of a and b. e is for a held strain, and d for a free crystal. Both change sign in the inverted crystal.", "The remaining notes are on the crystal's structure and ground state.", "r²SCAN+rVV10 puts Cu's and Ag's filled d levels too high, so such a compound's gap is typically 0.6 to 1.1 eV too narrow, and can close."], "caution": "Some of these results are doubtful; see the notes after them.", "structure": {"cell": {"a": 5.217, "c": 9.947}, "sites": [["Cu", "4c", 0, 0.5, 0], ["Cr", "2a", 0, 0, 0], ["S", "8i", 0.2299, 0.2299, 0.1286]], "relaxed_in": "r²SCAN+rVV10", "starting_structure": "a guess, made by putting other elements into another crystal's structure, and relaxing or resizing it with learned potentials"}, "values": {"largest_longitudinal_e_C_per_m2": 0.05, "largest_longitudinal_d_pC_per_N": 2.2, "largest_shear_d_pC_per_N": 6.4, "size_of_hydrostatic_d_pC_per_N": 0.0, "largest_longitudinal_g_mV_m_per_N": 25.9, "largest_thickness_coupling_k2_percent": 0.0, "largest_shear_thickness_coupling_k2_percent": 0.6, "largest_clamped_film_e31f_C_per_m2": 0.09, "largest_harvesting_figure_GPa": 0.1, "e_C_per_m2": {"e14": -0.08, "e36": 0.04}, "d_pC_per_N": {"d14": -6.4, "d36": 1.4}, "elastic_constants_GPa": {"C11": 122, "C12": 20.0, "C13": 13.9, "C33": 32.8, "C44": 13.0, "C66": 24.1}}, "ground_state": {"method": "r²SCAN+rVV10", "program": "dft", "energy_above_hull_meV_per_atom": 146, "magnetic_order": "none"}, "notes_on_the_results": {"notes": ["The longitudinal e is largest in size along (x, y, z) = (0.58, 0.58, 0.58), at −0.05 C/m². Of that, −0.46 comes from the electrons with the atoms held, and +0.41 from the atoms' shifts, to which the vibration at 477 cm⁻¹ (53% Cr and 44% S, by kinetic energy) gives +0.21.", "A plate's most nearly longitudinal thickness vibration has a coupling k² of under 0.1%, however the plate is cut. A shear thickness vibration's k² is up to 0.6%, with the normal along the lattice's [110]. Its motion is along (x, y, z) = (0.00, 0.00, 1.00), with an e of 0.08 C/m² in size and a stiffness at zero field of 13.0 GPa. The static permittivity along that normal is 10.7.", "In a film that its substrate holds in the plane, the transverse coefficient e₃₁,f, which is the charge on its faces for a stretch in the plane, is up to 0.09 C/m² in size, with the film's normal along (x, y, z) = (0.25, 0.82, 0.51). With that normal, e₃₁,f is +0.09 C/m² for a stretch along (x, y, z) = (0.70, 0.21, −0.68), against −0.04 for one across that. Of the +0.09, +0.59 comes from the electrons with the atoms held, and −0.50 from the atoms' shifts, to which the vibration at 477 cm⁻¹ (53% Cr and 44% S, by kinetic energy) gives −0.31. The harvesting figure e₃₁,f²/ε is up to 0.10 GPa, with the normal along (x, y, z) = (0.27, 0.74, 0.62), where the film's relative permittivity is 9.4.", "In size, the largest longitudinal d is 2.2 pC/N, along (x, y, z) = (0.58, 0.58, 0.58). The largest voltage coefficient g of a plate with electrodes on its faces, which is d over the free crystal's permittivity, both along its normal, is 25.9 mV m/N, along (x, y, z) = (0.55, 0.55, 0.63). The largest shear coefficient of any cut is 6.4 pC/N in size, with the field along a, and the shear in the plane normal to the field. The crystal isn't polar, so an equal pressure on all sides gives no polarisation.", "No total e here reaches 0.1 C/m², and two programs' values can differ by 0.02 C/m², so e and the figures that follow from it are rough."]}, "run_times": {"this_property": ["r²SCAN+rVV10 finite-difference Γ-point phonons with their ground state (7 atoms, 288 k-points): 43 s on 16 vCPUs (Intel Xeon).", "r²SCAN DFPT permittivity and Born charges with their ground state (7 atoms, 288 k-points, further k-points of its own for the field's response): 15 s on 16 vCPUs (AMD EPYC).", "r²SCAN+rVV10 single point with Berry-phase polarisation, 3 runs (7 atoms, 9×9×9 k-mesh): 41 to 62 s each on 4 vCPUs (Intel Xeon), summing to 2.6 min.", "r²SCAN+rVV10 single point with Berry-phase polarisation, 2 runs (7 atoms, 9×9×9 k-mesh): 14 to 15 s each on 16 vCPUs (Intel Xeon).", "Together these used 34 vCPU-minutes."]}}